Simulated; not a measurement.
{"formula": "Cs2MnCl2F2", "space_group": "I4/mmm", "property": "effective masses", "method": {"name": "r²SCAN+U+rVV10 without spin–orbit coupling or phonons, as the bare bands' conductivity masses, averaged over each edge's carriers at 300 K", "program": "The DFT code and BoltzTraP2 26.3.1"}, "notes": ["A carrier's mass is the harmonic mean over directions.", "The distance to the next band is the least at one k-point, among the states within 0.1 eV of the edge.", "The masses are averaged over magnetic domains.", "The moments are held in their order, which a real crystal may have lost at 300 K. Another order, even of nearly the same energy, can halve or double a heavy mass.", "These masses can depend strongly on the U, and with the same U two codes differed by a quarter in one of our tests. Real carriers in such a crystal may hop as small polarons, which are left out.", "The remaining notes are on the crystal's structure and ground state.", "In our tests on five chlorides and bromides, the gap in r²SCAN with a U was up to 1.5 eV too narrow. We have tested no fluoride, whose gap may be several eV too narrow.", "r²SCAN+U+rVV10 can choose the wrong magnetic order, or give one to a crystal that really has none."], "caution": "Some of these results are doubtful; see the notes after them.", "values": {"electron_mass_mₑ": 0.48, "electron_masses_by_direction_mₑ": {"in the ab plane": 0.55, "along c": 0.39}, "electron_density_of_states_mass_mₑ": 0.48, "effective_density_of_conduction_states_at_300_K_per_cm3": 8.3e+18, "distance_to_the_next_conduction_band_of_its_spin_eV": 0.2, "hole_mass_mₑ": 27, "hole_masses_by_direction_mₑ": {"in the ab plane": 27, "along c": 28}, "hole_density_of_states_mass_mₑ": 14, "effective_density_of_valence_states_at_300_K_per_cm3": 1.3e+21, "distance_to_the_next_valence_band_of_its_spin_eV": 0.54}, "structure": {"cell": {"a": 4.641, "c": 16.025}, "sites": [["Cs", "4e", 0, 0, 0.3728], ["Mn", "2a", 0, 0, 0], ["Cl", "4e", 0, 0, 0.1539], ["F", "4c", 0, 0.5, 0]], "relaxed_in": "r²SCAN+U+rVV10 (U = 1.7 eV on Mn)", "starting_structure": "a calculated one from the Alexandria database"}, "ground_state": {"method": "r²SCAN+U+rVV10", "program": "dft", "energy_above_hull_meV_per_atom": 65, "magnetic_order": "antiferromagnetic"}, "notes_on_the_results": {"notes": ["The magnetic cell is twice as large as the crystal's primitive cell. That folds the bands, so the next band can be the same one, brought from another wavevector."], "on_the_method": {"known_error": "We have no test on magnets or on bands as narrow as its holes', whose masses depend strongly on the functional and the U, and whose real carriers often hop as small polarons."}}, "run_times": {"this_property": ["r²SCAN+U+rVV10 single point with band energies, 6 runs (14 atoms, 128 k-points, spin-polarised): from 10 s (bands at 66 k-points) to 50 s (bands at 320 k-points) on 16 vCPUs, summing to 2.3 min.", "BoltzTraP2, band interpolation and Boltzmann transport (14 atoms, 8 bands, 216 irreducible k-points): 18 s on 4 vCPUs (Intel Xeon).", "Together these used 38 vCPU-minutes."]}}